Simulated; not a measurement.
{"formula": "ZrNBr", "space_group": "R-3m", "property": "point defect", "of": {"defect": "Gd on Zr's site"}, "method": {"name": "HSE06 supercell at one k-point, with the atoms held where r²SCAN+rVV10 left them after a search in PBEsol, and corrected for its size, with the 4f electrons of Gd held in the core, as many as Gd³⁺ has", "program": "VASP 6.6.1, with our DFT code for the band gap and the permittivities, and pydefect 0.10.1 for the correction", "known_error": "This sort of defect wasn't checked systematically, but donors' levels deeper than 0.1 eV were 0.3 eV from measured ones on average, and anion vacancies' 0.5 eV; any level at which the 4f shell of Gd gains or loses an electron is missing, and so is any charge that needs one."}, "notes": ["Charges from +1 to −1 were calculated, in a supercell of 48 atoms whose images lie 9.6 Å apart. There, at one mean-value k-point, away from Γ, VASP relaxed nine defect structures with PBEsol, and then, with r²SCAN+rVV10, the best at each charge that the defect held. A relaxation stops, often at its first step in the second functional, once it is predicted to gain under 4 meV more in the first or 8 meV in the second, and that gain is counted. One that runs out of steps may have up to 50 meV left. The size correction (after Kumagai and Oba) uses a static permittivity of 5.9 to 14.4 by axis.", "The 4f electrons of Gd are held in the core, so any band edge, level or trapping that they would bring is left out.", "This Gd has no valence electron left to give once the defect's charge is −1, so at +1 the further holes are on the host's atoms. Only the nearest neighbours are listed, so longer bonds may be left out.", "The remaining notes are on the crystal's structure and ground state.", "The gap in r²SCAN+rVV10 is typically 20 to 30% too narrow, by our tests."], "caution": "Some of these results are doubtful; see the notes after them.", "structure": {"cell": {"a": 3.641, "c": 29.342}, "sites": [["Zr", "6c", 0, 0, 0.1224], ["N", "6c", 0, 0, 0.1961], ["Br", "6c", 0, 0, 0.3884]], "relaxed_in": "r²SCAN+rVV10", "starting_structure": "a calculated one from the Materials Project"}, "values": {"host_band_gap_eV": 2.37, "stable_charges": [1, 0, -1], "transition_levels": [{"charges": "+1/0", "above_valence_band_eV": 0.05, "below_conduction_band_eV": 2.31}, {"charges": "0/-1", "above_valence_band_eV": 0.12, "below_conduction_band_eV": 2.25, "kind": "shallow acceptor"}]}, "ground_state": {"method": "r²SCAN+rVV10", "program": "our DFT code", "energy_above_hull_meV_per_atom": 0, "magnetic_order": "none"}, "notes_on_the_results": {"notes": ["VASP then ran HSE06 on three of the defect's structures and on the perfect cell, with the atoms held. Those are the states that were stable in r²SCAN or might become so, and the hybrid hasn't tested any other charge. The valence-band top is the perfect cell's highest level, moved by r²SCAN's step from its k-point to the true top, and the gap of 2.4 eV is HSE06's by our DFT code.", "As the Fermi level rises through the gap, the defect's charge goes from +1 to 0, then −1. (+1/0) lies 0.05 eV above the valence-band top and 2.31 eV below the conduction-band bottom. (0/−1) is shallow: no deeper state of its hole was found, and a hydrogen-like model with a calculated band mass of 0.97 free-electron masses binds it by roughly 0.12 eV.", "Counting from the valence-band top, the study from r²SCAN+rVV10's energies, in the same gap, has (0/−1) shallow, about 0.12 eV from the valence-band top by a hydrogen-like model.", "At a charge of −1, it has 4 N at 2.31 to 2.36 Å and 3 Br at 2.88 Å, where Zr had 4 N at 2.15 Å and 3 Br at 2.89 Å. At a charge of +1, it has 4 N at 2.29 to 2.45 Å and 3 Br at 2.80 to 2.83 Å, where Zr had 4 N at 2.15 Å and 3 Br at 2.89 Å, and lies 0.6 Å off the site, and two N have formed a bond of 1.58 Å.", "In HSE06 some of the charge is in a band at a charge of 0, so that state is left out.", "These further numbers aren't settled. A state at a charge of 0 isn't counted, since some of the charge is in a band. If it is counted, then by HSE06's own states, at +1, 0 and −1, the metastable (0/−1) lies 0.07 eV above the valence-band top. The energy of so spread a hole depends on the cell. At its one k-point, the perfect crystal's highest filled level lies 0.18 eV below the valence-band top, and the hole gains up to 0.15 eV by exchange with itself.", "A shallow level's depth isn't the hybrid's own, since the model takes its mass and permittivity from the study in r²SCAN. The level (+1/0) lies so near the valence-band top that the charge +1 may not be stable."]}, "run_times": {"this_property": ["Our DFT code, r²SCAN single point, 2 runs (6 atoms): 6 s (100 k-points) and 9 s (432 k-points) on 4 vCPUs (AMD EPYC).", "Our DFT code, r²SCAN single point with band energies, 2 runs (6 atoms, 100 k-points): 7 s (bands at 33 k-points) and 8 s (bands at 81 k-points) on 4 vCPUs (AMD EPYC).", "Our DFT code, HSE06 single point with band energies (6 atoms, 100 k-points, bands at 1 k-point): 21 s on 16 vCPUs (AMD EPYC).", "Our DFT code, r²SCAN single point with band energies (6 atoms, 169 k-points, bands at 4 k-points): 6 s on 4 vCPUs (AMD EPYC).", "Our DFT code, r²SCAN DFPT Γ-point phonons, permittivity and Born charges with their ground state (6 atoms, 169 k-points, further k-points of its own for the field's response): 14 s on 16 vCPUs (AMD EPYC).", "pydefect, finite-size charge corrections, 12 runs: 2 to 3 s each on 4 vCPUs (AMD EPYC), summing to 26 s.", "Its runs, timed or not, include those on the perfect crystal, and the semilocal search for the defect's structures."]}}